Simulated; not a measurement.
{"title": "Selective deposition: Hf(NMe₂)₄ [tetrakis(dimethylamido)hafnium] on a layer of the inhibitor PhSH [benzenethiol] on amorphous Si₃N₄ with 4.3 NH₂ and 4.3 NH per nm²", "layer": {"each_molecule_binds_by": "PhSH + NH₂* → C₆H₅S* + NH₃", "molecules_in_the_full_cell": 4, "molecules_per_nm2": 3.4, "note": "The layer is taken as given here, whether or not it would form and last at a process's temperature."}, "notation": "A star marks what is bound to the surface, and an inhibitor's group is written as its formula in square brackets.", "series": [{"series": "Selective deposition: Hf(NMe₂)₄ [tetrakis(dimethylamido)hafnium] on a layer of PhSH [benzenethiol] on each surface", "what_changes": "the surface"}, {"series": "Selective deposition: each precursor on a layer of PhSH [benzenethiol] on amorphous Si₃N₄ with 4.3 NH₂ and 4.3 NH per nm²", "what_changes": "the precursor"}, {"series": "Selective deposition: Hf(NMe₂)₄ [tetrakis(dimethylamido)hafnium] on a layer of each inhibitor on amorphous Si₃N₄ with 4.3 NH₂ and 4.3 NH per nm²", "what_changes": "the inhibitor"}], "method": {"slab": "The slab was cut from a glass that learned NEP potentials quenched from the melt, and that r²SCAN+rVV10 relaxed to zero stress. Its lower part is held, and the cut bonds there are capped with H. The learned PET-MAD-S 1.6 annealed both the glass and the slab's top, and r²SCAN+rVV10 then chose among several forms. Learned potentials proposed the layer's packing. For this record DFT relaxed all but the 39 held atoms of the slab's 141 (Si₃₁C₂₄H₄₀N₄₂S₄), in a periodic cell of 10.73 by 10.87 Å at 87° (1.16 nm²) that is 32.5 Å high. Those atoms and that height are the full layer's.", "dft": "Plane-wave PAW DFT, with a cutoff of 510 eV (around which the plane waves fade out), the Γ point alone, Gaussian smearing of 0.01 eV and a dipole correction. Each gas is one molecule in a box, at the same cutoff. Structures were converged on r²SCAN+rVV10's own forces, to 0.05 eV/Å, or at worst 0.1, unless a doubt says otherwise, by our optimiser, in which a learned potential only chooses the next point. Each energy is then a single point with a search for lower electronic states, magnetic ones included. The values in HSE06-D3(BJ), optB88-vdW, rev-vdW-DF2 and ωB97M-V are such single points on r²SCAN+rVV10's structures, and not those methods' own minima or saddles.", "search": "The structures were proposed by the potential PET-MAD (PET-MAD-S 1.6, learned from r²SCAN without spin), with D3(BJ) added. For binding, the whole precursor was dropped on the layer from up to 32 starts, and the lowest were briefly annealed with the layer. A reaction's own start counts as bound too, unless the potential's way in to it has a hump that would hinder it. A lower start behind such a hump is noted, or listed as a reaction if it binds by over 1.8 eV. Each search's energies count from the lowest, in DFT, of a few forms of the layer alone, among them any lower one that it had itself made. These reactions were searched, unless a note says otherwise: the sort that is fastest on the clean face and up to two others, at the roomiest places that the layer leaves, and the likeliest of a few sorts of attack on the inhibitor. For each, the precursor was lowered into the layer from up to 32 starts, held with its bonds half made, and annealed. The lowest structures were climbed to saddles, or scanned along those bonds. Where the top was low, the precursor was also drawn back out by stages, to look for a higher point on its way in. DFT then converged the best path's top and its products, but didn't follow the path between them. A saddle has a negative curvature in DFT along the reacting bonds, and may have soft unstable motions besides. Where none was reached, the top is a structure that springs held, without the springs' energy, which can lie above or below the true saddle. Where the way in has a top too, the values are for the one whose free energy at 500 K is estimated to be higher, and each rate takes whichever is higher by its own method and temperature. A second learned potential also annealed some of the best structures, and its structure is used where DFT found that clearly lower. A lower pose or path, or another reaction altogether, may exist.", "warnings": "The optimiser's points go through the program's interface for dynamics, which can warn of a trajectory's energy whenever the search jumps to an unrelated structure. A real change of electronic state at a given structure shows against its single point, and is then listed as a doubt.", "states": "All of these are r²SCAN+rVV10's, unless a key names another method. An atom's number is its place in the cell, and a bonded neighbour is any atom within about 1.3 times the sum of the covalent radii, which at a saddle can be a mere contact. Energies count from the surface before the step, with any arriving gas far away. A slab's gap and edges are those of the whole thin slab at its k-points, surface states and underside included, so they aren't the material's own. The dipole is the whole cell's, and is positive where its positive end is on top. The room above a site is the mean distance to the inhibitors' nearest heavy atom from points 1.5, 3 and 4.5 Å above it, each counted up to 6 Å. Positions are those of the precursor and the atoms that hold it, with the vacuum along +z.", "rates": "Rates are by transition-state theory, from each named method's energies on r²SCAN+rVV10's structures, with a value for each temperature. The spread is the range of the methods' logarithms. rev-vdW-DF2 and optB88-vdW are close kin, so their agreement shows little. Gases are ideal, with their translation, rigid rotation, symmetry number and spin. Calculated vibrations are r²SCAN+rVV10's harmonic ones, of the whole molecule and of the surface's light atoms that it engages. A small imaginary one counts as real, and any under 50 cm⁻¹ is raised to that. Estimated vibrations come from a rule of ours, which turns a gas's rigid motions into soft vibrations and is fitted to calculated ones, so their prefactors are only typical ones. On 919 calculated states, most of them outside that fit, it misses the free energy's thermal part by 12% on average (about 13-fold in a rate at 280 °C), and by far more with bulky ligands, so it's shifted to match a like calculated state where there is one. For a bulky precursor that is bonded or reacting on an insulator's layer, that shift instead comes from fits of ours to how tightly its structure is held, made on about 4,000 calculated states. With each face left out in turn, they miss those states' thermal part by 5% on average (about threefold in a rate at 250 °C). They're less sure in the most crowded states, and at a top that is no saddle. Every site is taken to cover 0.2 nm², to match the calculated one, to ignore its neighbours and to trap each molecule that strikes it while it's empty. Desorption follows from that by detailed balance. “At once” marks a constant over kT/h, about 10¹³ s⁻¹, where this theory fails and no spread is given. A reaction's rate is how fast an unreacted site is converted for good, if that were its only reaction. A product can fall back until its by-product leaves, or until a further step uses it up, which is assumed to take a second. Only the time that a site spends unreacted is counted, so a rate can exceed that step's. The rate includes the wait for a molecule, so it can't exceed the collisions, and methods that all reach that limit may still differ on the barrier. Tunnelling, other conformers and a weakly bound molecule's free gliding are left out, so the spread isn't the whole error. These are single steps on an ideal face, and not rates of growth."}, "known_errors": ["This method's transition states missed our check against measurements: r²SCAN+rVV10 put 18 of 19, mostly of small molecules on silicon and metals, lower against the gas than experiments do, and was off by 0.38 eV on average (76% of their mean size, or 3.7 decades in a rate at 250 °C), and rev-vdW-DF2 by 0.30 eV (59%). A second check judged r²SCAN+rVV10's mean errors by pass marks that we fixed beforehand. Its measurements are mostly of small molecules, and its desorptions mostly of weakly bound ones, near 200 K. The 55 free-energy barriers to desorption from metals were 22% off, mostly too high, which passes, but is no better than guessing one value for all (rev-vdW-DF2 was 30% off, mostly too low, and misses). Without Au and Ag r²SCAN+rVV10's error is 32%, which would miss. The 31 on bare oxides and graphite were 18% off, which passes (rev-vdW-DF2 was 29% off, and misses). The 20 prefactors of desorption were 1.5 decades off, mostly too high, which only just passes, but is no better than guessing one value for all. The 16 free-energy barriers to a first reaction on metals were 26% off, mostly too low, which misses (rev-vdW-DF2 was 26% off, mostly too low, and misses). The 14 free-energy barriers to a layer's decomposition on metals were 51% off, mostly too high, which misses, and is no better than guessing one value for all (rev-vdW-DF2 was 50% off, and misses). The worst was four times too high, in a perfect layer that left its fragments no free site, and 3 more layers gave no value. The 10 chances that a precursor reacts at a collision were 4.2 decades off, too high in 8, which misses, and is no better than guessing one value for all (rev-vdW-DF2 was 4.0 decades off, too high in 8, and misses). About half of those references are our estimates from the dose that saturates a face, whereas the calculation is for its best site. The 12 chances that H₂ or CH₄ reacts at a collision with a metal were 1.6 decades off, too high in 12, which passes (rev-vdW-DF2 was 1.0 decades off, too high in 10, and passes). The 43 full layers' densities were 27% off, which misses. On metals the outcome was right for 42 of 43 molecules that react on heating, and 18 of 27 that leave whole, which misses. Another 5 of its slowest cases hadn't ended. No rate was checked for a precursor of Mo, Ru or Hf, on a native oxide, or for any precursor on a layer.", "The layer is one packing in a small periodic cell, on an ideal slab, and a missing molecule repeats in every cell. A real layer has a range of gaps, and boundaries and dirt, and can spread aside to make room. A co-reactant can also change it, as by hydrolysing a silane's remaining ligands. So these numbers don't say whether a real film grows. No barrier in a layer has been checked against a measurement.", "Forty cases on layers were searched again, from another seed and with twice the effort. In r²SCAN+rVV10, 76 bound states moved by 0.06 eV on average (5% of the binding), and three were lower by 0.2 to 0.9 eV. 126 reactions' tops moved by 0.15 eV (13% of their mean distance from the gas's level): 12 were lower by 0.2 to 1.3 eV, and 14 higher by 0.2 to 1.0. So the fastest rate at 250 °C moved over a hundredfold on 17 of 75 faces. Both searches share their potentials and their rules for sites, and can miss the same path.", "Outside the rates, energies are electronic ones, extrapolated to no smearing, with no zero-point, thermal or entropy terms and no spin–orbit coupling. They hold for this slab and coverage, and the slab's size wasn't varied for this case.", "These are calculated steps on ideal slabs, and no forecast of whether or where a film grows, even where the methods agree. A rule that we built on such steps called 22 of 50 published cases of selective deposition rightly (44%), where always saying “no selectivity” gets 25.", "The Si₃N₄ slab isn't in its lowest form. The values here count from the slab as it was prepared, unless they say otherwise."], "doubts": ["This is one patch of 1.2 nm² of one glass, whose sites differ from each other and from other patches'. Its top has tetrahedra that share an edge, which may be unusually reactive."], "on_the_layer_with_one_molecule_missing": {"the_layer_alone": {"room_above_the_roomiest_site_Å": 3.8, "gap_eV": {"r²SCAN+rVV10": 3.48, "HSE06-D3(BJ)": 4.44}, "band_edges_from_the_vacuum_eV": {"r²SCAN+rVV10": {"highest_filled": -5.17, "lowest_empty": -1.69}, "HSE06-D3(BJ)": {"highest_filled": -5.8, "lowest_empty": -1.36}}, "dipole_e_Å": 0.08}, "binding": {"value": {"quantity": "adsorption energy of the whole precursor, which is negative where it binds", "eV": {"r²SCAN+rVV10": -0.79, "HSE06-D3(BJ)": -0.82, "optB88-vdW": -1.0, "rev-vdW-DF2": -0.64, "ωB97M-V": -0.91}, "agreement": "The slab's 5 methods with dispersion agree on the sign, and span 0.36 eV, or 46% of r²SCAN+rVV10's value."}, "held_by": "no bond or hydrogen bond, going by distances", "shortest_distances_Å": {"its Hf to an inhibitor's H": 3.2}, "height_of_its_Hf_above_the_undisturbed_layer's_highest_heavy_atom_Å": 2.4, "bader_charge_of_the_bound_molecule_e": 0.0}, "reactions": [{"sort": "exchange of its NMe₂ with the face's N–H", "equation": "N–H* + Hf(NMe₂)₄ → N–Hf(NMe₂)₃* + HNMe₂"}, {"sort": "an attack at the S that anchors the inhibitor, with a ligand going to the face's Si", "equation": "[C₆H₅S]* + Hf(NMe₂)₄ → NMe₂* + [C₆H₅S]Hf(NMe₂)₃", "outcome": "DFT converged a saddle. On the way in between the inhibitors, the potential found no hump that lay above both its own top of the reaction and a level 1.1 eV under the gas.", "doubts": ["Some of these results are doubtful; see the notes after them."], "values": [{"quantity": "energy of the saddle, from the layer and the gas apart", "eV": {"r²SCAN+rVV10": 1.46, "HSE06-D3(BJ)": 1.6, "optB88-vdW": 1.21, "rev-vdW-DF2": 1.67, "ωB97M-V": 1.47}, "agreement": "The slab's 5 methods with dispersion agree on the sign, and span 0.46 eV, or 32% of r²SCAN+rVV10's value."}, {"quantity": "barrier, from the bound precursor to the saddle", "eV": {"r²SCAN+rVV10": 2.25, "HSE06-D3(BJ)": 2.42, "optB88-vdW": 2.21, "rev-vdW-DF2": 2.31, "ωB97M-V": 2.38}, "agreement": "The slab's 5 methods with dispersion span 0.21 eV, or 9% of r²SCAN+rVV10's value."}, {"quantity": "reaction energy with all the products on the surface, from the layer and the gas apart", "eV": {"r²SCAN+rVV10": -1.17, "HSE06-D3(BJ)": -1.13, "optB88-vdW": -1.32, "rev-vdW-DF2": -0.98, "ωB97M-V": -1.31}, "agreement": "The slab's 5 methods with dispersion agree on the sign, and span 0.34 eV, or 29% of r²SCAN+rVV10's value."}, {"quantity": "reaction energy with its last product in the gas, from the layer and the gas apart", "eV": {"r²SCAN+rVV10": -0.26, "HSE06-D3(BJ)": -0.05, "optB88-vdW": -0.08, "rev-vdW-DF2": -0.14, "ωB97M-V": -0.21}, "agreement": "The slab's 5 methods with dispersion agree on the sign, and span 0.21 eV, or 81% of r²SCAN+rVV10's value."}], "states": [{"state": "the reaction's top", "energy_eV": 1.46, "lengths_Å": {"Hf133–S121": 2.89, "N135–Si62": 2.89, "Hf133–N135": 2.15, "S121–Si62": 2.2}, "height_of_its_Hf_above_the_undisturbed_layer's_highest_heavy_atom_Å": -0.2, "other_changes_among_the_surface's_own_bonds": "Si46–N48 and N55–H87 formed, and N68–H87 parted", "bonded_neighbours_Å": {"Si62": "N68 1.62, N56 1.72, S121 2.20", "S121": "C122 1.78, Si62 2.20, Hf133 2.89", "Hf133": "N162 2.05, N153 2.05, N144 2.06, N135 2.15, C134 2.86, S121 2.89", "N135": "C136 1.46, C134 1.47, Hf133 2.15"}, "bader_charges_e": {"Si62": 2.87, "S121": -0.69, "Hf133": 2.41, "N135": -1.25}, "gap_eV": {"r²SCAN+rVV10": 2.48, "HSE06-D3(BJ)": 3.35}, "dipole_e_Å": 0.12}, {"state": "the products on the surface", "energy_eV": -1.17, "lengths_Å": {"Hf133–S121": 2.48, "N135–Si62": 1.72, "Hf133–N135": 6.01, "S121–Si62": 4.77}, "height_of_its_Hf_above_the_undisturbed_layer's_highest_heavy_atom_Å": 2.0, "bonded_neighbours_Å": {"Si62": "N68 1.71, N135 1.72, N56 1.82, N48 1.84", "S121": "C122 1.79, Hf133 2.48", "Hf133": "N162 2.00, N153 2.02, N144 2.03, S121 2.48", "N135": "C136 1.44, C134 1.46, Si62 1.72"}, "bader_charges_e": {"Si62": 3.17, "S121": -0.51, "Hf133": 2.34, "N135": -1.55}, "gap_eV": {"r²SCAN+rVV10": 3.2, "HSE06-D3(BJ)": 4.15}, "dipole_e_Å": 0.47}, {"state": "the surface without what leaves", "energy_eV": -0.26, "lengths_Å": {"N135–Si62": 1.73}, "bonded_neighbours_Å": {"Si62": "N68 1.71, N135 1.73, N56 1.82, N48 1.84", "N135": "C136 1.45, C134 1.46, Si62 1.73"}, "bader_charges_e": {"Si62": 3.17, "N135": -1.54}, "gap_eV": {"r²SCAN+rVV10": 3.7, "HSE06-D3(BJ)": 4.66}, "dipole_e_Å": 0.19}], "notes_on_the_results": {"doubts": ["Its saddle wasn't followed down to the reactants and the products.", "Bonds that the equation doesn't show have changed in the reaction's top (Si46–N55 and N48–Si62 parted), and its energy includes that."]}}], "not_searched": ["The clean face's reaction Hf(NMe₂)₄ → HfC₈H₂₄N₄*, with new covalent bonds, with further changes of bonds wasn't searched here."], "rates": {"celsius": [150, 250, 350], "gas_pressure_Pa": 10, "log10_collisions_with_a_site_per_second": [4.1, 4.1, 4.0], "the_whole_molecule": {"vibrations": "estimated", "entropy_of_adsorption_J_per_mol_K_at_250_C_and_1_bar": -215, "desorption": {"log10_prefactor_per_second_at_250_C": 19.1, "arrhenius_activation_energy_eV_at_250_C": {"r²SCAN+rVV10": 0.67, "optB88-vdW": 0.89, "HSE06-D3(BJ)": 0.7, "ωB97M-V": 0.8}, "log10_rate_constant_per_second": {"r²SCAN+rVV10": [11.0, 12.6, "at once"], "rev-vdW-DF2": [12.8, "at once", "at once"], "optB88-vdW": [8.5, 10.5, 11.9], "HSE06-D3(BJ)": [10.7, 12.3, "at once"], "ωB97M-V": [9.6, 11.4, 12.6], "spread": [4.3, null, null]}}, "log10_share_of_sites_taken_if_it_did_not_react": {"r²SCAN+rVV10": [-6.9, -8.5, -9.6], "rev-vdW-DF2": [-8.7, -9.9, -10.8], "optB88-vdW": [-4.4, -6.5, -7.9], "HSE06-D3(BJ)": [-6.6, -8.2, -9.4], "ωB97M-V": [-5.5, -7.3, -8.6], "spread": [4.3, 3.4, 2.9]}}, "reactions": [{"equation": "N–H* + Hf(NMe₂)₄ → N–Hf(NMe₂)₃* + HNMe₂"}, {"equation": "[C₆H₅S]* + Hf(NMe₂)₄ → NMe₂* + [C₆H₅S]Hf(NMe₂)₃, where the inhibitor's group is in square brackets", "vibrations": "estimated", "over_its_transition_state_from_the_bound_molecule": {"log10_prefactor_per_second_at_250_C": 8.0, "log10_rate_constant_per_second": {"r²SCAN+rVV10": [-19.0, -13.9, -10.4], "rev-vdW-DF2": [-19.7, -14.4, -10.8], "optB88-vdW": [-18.6, -13.5, -10.1], "HSE06-D3(BJ)": [-21.0, -15.5, -11.7], "ωB97M-V": [-20.5, -15.1, -11.4], "spread": [2.4, 2.0, 1.6]}}, "log10_rate_per_site_per_second_if_it_were_the_only_reaction": {"r²SCAN+rVV10": [-25.9, -22.4, -19.9], "rev-vdW-DF2": [-28.4, -24.4, -21.6], "optB88-vdW": [-23.0, -20.0, -17.9], "HSE06-D3(BJ)": [-27.6, -23.7, -21.0], "ωB97M-V": [-26.0, -22.4, -20.0], "spread": [5.4, 4.4, 3.7]}}]}}, "run_times": ["annealing of the layer with the learned potential PET-MAD and D3(BJ), 2 runs (132 to 141 atoms): 276 to 495 s each on 16 vCPUs (AMD EPYC, Intel Xeon).", "search for the precursor's poses on the layer with the learned potential PET-MAD and D3(BJ), 2 runs (169 to 178 atoms): 981 to 1,040 s each on 16 vCPUs (AMD EPYC, Intel Xeon).", "search for the precursor's reaction in the layer with the learned potential PET-MAD and D3(BJ), 4 runs (169 to 178 atoms): 1,856 to 3,248 s each on 16 vCPUs (AMD EPYC, Intel Xeon).", "r²SCAN+rVV10 relaxation of a molecule in the DFT code, with the learned potential PET-MAD choosing the steps, 3 runs (37 to 40 atoms): 74 to 1,115 s each on 16 vCPUs (AMD EPYC, Intel Xeon).", "r²SCAN+rVV10 single point of a molecule in the DFT code, with a search for lower electronic states, 3 runs (37 to 40 atoms): 47 to 81 s each on 16 vCPUs (AMD EPYC).", "r²SCAN+rVV10 relaxation, with the learned potential PET-MAD choosing the steps, 17 runs (129 to 178 atoms): 31 to 629 s each on 16 vCPUs (AMD EPYC, Intel Xeon).", "anneals by molecular dynamics, and relaxations with a learned potential, and not DFT, 5 runs (169 to 178 atoms): 68 to 210 s each on one shared H100.", "r²SCAN+rVV10 single point, with a search for lower electronic states, 14 runs (129 to 178 atoms): 65 to 433 s each on 16 vCPUs (AMD EPYC, Intel Xeon).", "r²SCAN+rVV10 held relaxation, with the learned potential PET-MAD choosing the steps (178 atoms): 47 s on 16 vCPUs (AMD EPYC).", "r²SCAN+rVV10 search for a saddle in the DFT code, with the learned potential PET-MAD choosing the steps, 4 runs (169 to 178 atoms): 83 to 252 s each on 16 vCPUs (Intel Xeon).", "rev-vdW-DF2 single point, with a search for lower electronic states, 2 runs (132 to 141 atoms): 40 to 127 s each on 16 vCPUs (Intel Xeon).", "optB88-vdW single point, with a search for lower electronic states, 2 runs (132 to 141 atoms): 30 to 65 s each on 16 vCPUs (AMD EPYC, Intel Xeon).", "HSE06-D3(BJ) single point, with a search for lower electronic states, 2 runs (132 to 141 atoms): 15 to 20 s each on one H100.", "ωB97M-V single point, with a search for lower electronic states, 2 runs (132 to 141 atoms): 28 to 31 s each on one H100.", "rev-vdW-DF2 single point of a molecule in the DFT code, with a search for lower electronic states, 3 runs (37 to 40 atoms): 23 to 180 s each on 16 vCPUs (AMD EPYC, Intel Xeon).", "optB88-vdW single point of a molecule in the DFT code, with a search for lower electronic states, 3 runs (37 to 40 atoms): 24 to 115 s each on 16 vCPUs (AMD EPYC, Intel Xeon).", "HSE06-D3(BJ) single point of a molecule in the DFT code, with a search for lower electronic states (37 atoms): 11 s on one H200.", "ωB97M-V single point of a molecule in the DFT code, with a search for lower electronic states (37 atoms): 20 s on one H200.", "HSE06-D3(BJ) single point of a molecule in the DFT code, with a search for lower electronic states, 2 runs (40 atoms): 13 to 15 s each on one H100.", "ωB97M-V single point of a molecule in the DFT code, with a search for lower electronic states, 2 runs (40 atoms): 26 to 39 s each on one H100.", "rev-vdW-DF2 single points on 5 structures in the DFT code, with a search for lower electronic states (178 atoms): 1,166 s on 16 vCPUs (Intel Xeon).", "optB88-vdW single points on 5 structures in the DFT code, with a search for lower electronic states (178 atoms): 452 s on 16 vCPUs (Intel Xeon).", "HSE06-D3(BJ) single points on 5 structures in the DFT code, with a search for lower electronic states (178 atoms): 76 s on one H100.", "ωB97M-V single points on 5 structures in the DFT code, with a search for lower electronic states (178 atoms): 156 s on one H100.", "r²SCAN+rVV10 relaxation of a molecule in the DFT code, with the learned potential PET-MAD choosing the steps (10 atoms): 28 s on 8 vCPUs (AMD EPYC).", "r²SCAN+rVV10 single point of a molecule in the DFT code, with a search for lower electronic states (10 atoms): 24 s on 8 vCPUs (AMD EPYC).", "rev-vdW-DF2 single point of a molecule in the DFT code, with a search for lower electronic states (10 atoms): 25 s on 8 vCPUs (Intel Xeon).", "optB88-vdW single point of a molecule in the DFT code, with a search for lower electronic states (10 atoms): 25 s on 8 vCPUs (Intel Xeon).", "HSE06-D3(BJ) single point of a molecule in the DFT code, with a search for lower electronic states (10 atoms): 35 s on 8 vCPUs (AMD EPYC).", "ωB97M-V single point of a molecule in the DFT code, with a search for lower electronic states (10 atoms): 65 s on 8 vCPUs (AMD EPYC).", "rev-vdW-DF2 single points on 7 structures in the DFT code, with a search for lower electronic states (169 atoms): 258 s on 16 vCPUs (AMD EPYC).", "optB88-vdW single points on 7 structures in the DFT code, with a search for lower electronic states (169 atoms): 393 s on 16 vCPUs (Intel Xeon).", "HSE06-D3(BJ) single points on 7 structures in the DFT code, with a search for lower electronic states (169 atoms): 119 s on one H100.", "ωB97M-V single points on 7 structures in the DFT code, with a search for lower electronic states (169 atoms): 223 s on one H100.", "r²SCAN+rVV10 force constants by finite differences in the DFT code, 5 runs (37 to 169 atoms): 217 to 1,936 s each on 16 vCPUs (AMD EPYC, Intel Xeon)."]}